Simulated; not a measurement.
{"formula": "BiTeCl", "space_group": "P3m1", "property": "one free layer's structure and bands, and the energy to peel it off the crystal", "method": {"name": "r²SCAN+rVV10", "program": "dft", "known_error": "In our tests its exfoliation energies lay within the wide scatter of measurements for three crystals and 35% under the one measurement for a fourth, the gaps of 11 monolayers were on average a fifth narrower than tunnelling spectra give on a substrate (which itself narrows them), and the ionisation energies of three dichalcogenides were within 0.15 eV of the usual values on a substrate, so that with the narrow gaps their affinities came out 0.4 to 0.6 eV too large, while wide-gap BN's ionisation energy was 1.5 eV too small."}, "notes": ["A layer's two faces differ, and the crystal's layers all point one way, so the free layer's energy includes that of the field across it, which the crystal lacks.", "The layer is polar, so its ionisation energies and affinities are for its lower face and then its upper one, by the heights in its structure.", "The layer's values leave out spin–orbit coupling, which can narrow a gap by up to about 1 eV, and move its edges, where they have Bi or Te states.", "The shortest contact between the crystal's layers is Te–Cl.", "The layer was relaxed with about 14 Å of vacuum between its images, keeping its symmetry, and wasn't tested for distortions or unstable vibrations. Its cell is converged to about 0.3% by its stress, with any steps made between relaxations in fixed cells.", "The space group and the ground state are the bulk crystal's, as are the sizes of the errors in the later notes, though their warnings about the method hold for the layer too.", "The remaining notes are on the crystal's structure and ground state.", "Without spin–orbit coupling, the gap in r²SCAN+rVV10 of a compound of Pb, Bi or Po can be far wider than the real one, as it is in PbTe and Bi₂Te₃.", "With spin–orbit coupling a gap in r²SCAN+rVV10 is usually too narrow, so it needn't be nearer the real one than the gap without."], "caution": "Some of these results are doubtful; see the notes after them.", "values": {"exfoliation_energy_meV_per_Å2": 16.0, "exfoliation_energy_meV_per_atom": 84, "layer_band_gap_eV": 2.14, "layer_gap_is_direct": null, "layer_least_direct_gap_eV": 2.21, "layer_least_direct_gap_at": "Γ", "layer_ionisation_energy_eV": [7.12, 6.15], "layer_electron_affinity_eV": [4.98, 4.01], "layer_step_in_vacuum_level_eV": 0.97, "layer_magnetic_order": "none", "layer_thickness_between_outermost_nuclei_Å": 3.37, "layer_strain_when_freed_percent": 0.0, "layer_spacing_in_the_crystal_Å": 6.32, "shortest_contact_between_layers_Å": 3.79}, "structure": {"free_layer": {"layer_group_in_its_standard_setting": "p3m1", "cell": {"a": 4.253, "b": 4.253, "gamma": 120.0}, "columns": ["element", "x", "y", "height_Å"], "atoms": [["Bi", 0.0, 0.0, -0.074], ["Te", 0.6667, 0.3333, 1.686], ["Cl", 0.3333, 0.6667, -1.686]], "relaxed_in": "r²SCAN+rVV10"}, "bulk_crystal": {"cell": {"a": 4.253, "c": 6.316}, "sites": [["Bi", "1a", 0, 0, 0], ["Te", "1b", "1/3", "2/3", 0.2765], ["Cl", "1c", "2/3", "1/3", 0.7341]], "relaxed_in": "r²SCAN+rVV10", "starting_structure": "a calculated one from the Alexandria database"}}, "ground_state": {"method": "r²SCAN+rVV10", "program": "dft", "energy_above_hull_meV_per_atom": 0, "magnetic_order": "none"}, "notes_on_the_results": {"notes": ["The layer's gap comes out indirect, with its valence top at a point 0.3 of the way from Γ to K and its conduction bottom at Γ, but by under 0.1 eV, too little for the method to settle.", "The layer's gap in HSE06 isn't given, since that is set up only for a layer with a gap of its own whose two faces' vacuum levels differ by under 0.5 eV.", "In the DFT code's r²SCAN+rVV10, with no dipole correction, the layer's gap is 1.16 eV with spin–orbit coupling and 2.13 eV without. Without the dipole correction, the field of the layer's images can move both these results, so neither can be set against the 2.14 eV that it has with that correction.", "The gap with spin–orbit coupling isn't given as a value, since its run lacks a dipole correction."]}, "run_times": {"this_property": ["r²SCAN+rVV10 single point, 8 runs (3 atoms): from 5 s to 14 s (both of those: 180 k-points) on 4 vCPUs (Intel Xeon), summing to 56 s.", "r²SCAN+rVV10 relaxation in a fixed cell, 2 runs (3 atoms, 36 k-points, cell with vacuum): 9 s (6 steps) and 11 s (5 steps) on 4 vCPUs (Intel Xeon).", "r²SCAN+rVV10 single point with band energies, 6 runs (3 atoms, 36 k-points, cell with vacuum): from 9 s (bands at 19 k-points) to 14 s (bands at 51 k-points) on 4 vCPUs, summing to 65 s.", "r²SCAN+rVV10+SOC single point with band energies (3 atoms, 36 k-points, bands at 10 k-points, cell with vacuum): 16 s on 4 vCPUs (Intel Xeon).", "r²SCAN+rVV10+SOC single point with band energies (3 atoms, 36 k-points, with a search for the band edges over many further k-points, cell with vacuum): 9 s on 16 vCPUs (Intel Xeon).", "Together these used 13 vCPU-minutes."]}}